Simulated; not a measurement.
{"formula": "Cs3KAu2H6", "space_group": "P-3m1", "property": "relaxed structure and formation energy", "method": {"name": "r²SCAN+rVV10", "program": "dft"}, "notes": ["The values with spin–orbit coupling rest on a further run, with no atom moved. All the others leave it out.", "The hull is built from a list of measured and predicted phases of these elements, in the same method. Most of those were relaxed by a learned potential and then loosely by DFT, which in a few left the potential's cell as it was.", "In our tests the cohesive energies of 22 transition metals missed by 0.4 eV per atom on average, and a compound carries its elements' errors in proportion.", "The formation energy leaves out zero-point energy, which matters with so much hydrogen.", "A label such as Cs1 counts that element's sites, in the structure's order.", "The formation energy is relative to bcc Cs, bcc K, fcc Au and H₂ molecules.", "Our list of phases has no other structure of this formula, so none was compared.", "The gap in r²SCAN+rVV10 is typically 20 to 30% too narrow, by our tests."], "structure": {"cell": {"a": 6.666, "c": 7.346}, "sites": [["Cs", "1a", 0, 0, 0], ["Cs", "2d", "1/3", "2/3", 0.2592], ["K", "1b", 0, 0, 0.5], ["Au", "2d", "1/3", "2/3", 0.7293], ["H", "6i", 0.1847, 0.8153, 0.7256]], "relaxed_in": "r²SCAN+rVV10", "before_relaxation": {"source": "a calculated one from the Alexandria database", "space_group": "P-3m1", "cell": {"a": 6.677, "c": 7.818}, "sites": [["Cs", "1a", 0, 0, 0], ["Cs", "2d", "1/3", "2/3", 0.2834], ["K", "1b", 0, 0, 0.5], ["Au", "2d", "1/3", "2/3", 0.7279], ["H", "6i", 0.1826, 0.8174, 0.7252]]}}, "values": {"formation_energy_eV_per_atom": -0.261, "energy_above_hull_meV_per_atom": 51, "cohesive_energy_eV_per_atom": 2.34, "band_gap_eV": 2.18, "gap_is_direct": false, "least_direct_gap_eV": 2.48, "density_g_per_cm3": 4.92, "volume_Å3_per_atom": 23.56, "magnetic_order": "none", "formation_energy_with_spin_orbit_eV_per_atom": -0.266, "band_gap_with_spin_orbit_eV": 2.16, "least_direct_gap_with_spin_orbit_eV": 2.46, "dimensions_of_bonding": 3, "is_polar": false, "nearest_neighbours_Å": {"Au–H": 1.72, "K–H": 2.7, "Cs–H": 2.93}, "neighbours": {"Cs1": "6 H at 2.93 Å [CsH₆ octahedron, angles 78 to 102°]", "Cs2": "9 H (6 at 3.34 and 3 at 3.83 Å) and 5 Au (1 at 3.45, 3 at 3.85 and 1 at 3.89 Å)", "K": "6 H at 2.70 Å [KH₆ octahedron, angles 86 to 94°]", "Au": "3 H at 1.72 Å [AuH₃ trigonal plane]", "H": "1 Au at 1.72 Å, 1 K at 2.70 Å and 4 Cs (1 at 2.93, 2 at 3.34 and 1 at 3.83 Å)"}, "shortest_distances_of_other_pairs_Å": {"Cs–K": 3.67}, "lowest_mixture_of_other_formulas": [{"formula": "CsAuH2", "space_group": "I4/mcm", "share_of_atoms": 0.667, "formation_energy_eV_per_atom": -0.316, "structure_is_from": "our own calculations"}, {"formula": "CsH", "space_group": "Pm-3m", "share_of_atoms": 0.167, "formation_energy_eV_per_atom": -0.3, "structure_is_from": "the Materials Project"}, {"formula": "KH", "space_group": "Fm-3m", "share_of_atoms": 0.167, "formation_energy_eV_per_atom": -0.309, "structure_is_from": "the Materials Project"}], "energy_above_that_mixture_meV_per_atom": 51}, "notes_on_the_results": {"notes": ["DFT reaches this structure both by itself and after a learned potential has taken the relaxation's first steps. No distortion of lower symmetry was looked for, except any that an order of spins or orbitals brings, so the crystal may be unstable against one.", "The CsH in the mixture lies 7 meV per atom below a measured form, which is in space group Fm-3m (COD 9008622).", "No moments survive from a start with parallel spins.", "The band gap is indirect, from K to a point near k = (0, 0, 0.4). The least direct gap lies at L. Here k is in the reciprocal axes of the conventional cell."], "on_the_method": {"known_error": "On compounds with a large volume per atom in our tests, it missed measured formation enthalpies by 0.06 eV per atom and volumes by 1.7% on average. Its competing phases and elements may have used any of our builds. Put on one zero, their energies agreed within 0.13 meV per atom in nine of ten, but about one magnetic run in fifty ended in another state."}}, "run_times": {"relaxation_and_ground_state": ["The learned potential PET-MAD, first guess at the structure, which DFT may not use (12 atoms): 9 s on 4 vCPUs (AMD EPYC).", "r²SCAN+rVV10 single point, 4 runs (12 atoms): from 9 s (3×3×3 k-mesh) to 18 s (36 k-points, spin-polarised) on 4 vCPUs (Intel Xeon), summing to 50 s.", "r²SCAN+rVV10 relaxation, 2 runs (12 atoms): 14 s (18 k-points, 5 steps) and 15 s (36 k-points, 6 steps) on 4 vCPUs (Intel Xeon).", "r²SCAN+rVV10 single point with band energies (12 atoms, 36 k-points, bands at 55 k-points): 6 s on 16 vCPUs (Intel Xeon).", "r²SCAN+rVV10 single point with band energies, 2 runs (12 atoms, 36 k-points): 9 s (bands at 6 k-points) and 19 s (bands at 38 k-points) on 4 vCPUs (Intel Xeon).", "r²SCAN+rVV10+SOC single point with band energies (12 atoms, 3×3×3 k-mesh, bands at 10 k-points): 8 s on 16 vCPUs (Intel Xeon).", "Together these used 11 vCPU-minutes."]}}